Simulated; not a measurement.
{"material": "amorphous Si₈₃H₁₀N₇ at 2.344 g/cm³", "nominal_atomic_percent": {"H": 10.0, "N": 7.0, "Si": 83.0}, "how_its_cells_were_made": "Learned potentials (NEPs) cooled 6 melts of about 106 atoms (starting temperature 1900 to 2400 K) at 4.7 to 81 K/ps, at the stated density. Of several coolings of each, the amorphous one of lowest energy was annealed by the learned potential PET-MAD. The amorphous ones were 4 from NEP89 and 2 from the NEP fitted to PBEsol. VASP, in r²SCAN+rVV10 without spin, then relaxed each glass's atoms at 0 K. Springs hindered gas molecules from forming while it was hot. The density is an input. So fast a quench leaves far more dangling bonds than a real film has, and the composition may really crystallise or unmix.", "cell": "Number 3 of 6. One cell's values scatter about the glass's.", "atoms_in_the_cell": {"H": 11, "N": 7, "Si": 88}, "structure": {"method": "A learned potential's quench, last relaxed in r²SCAN+rVV10 by our DFT code.", "cubic_cell_side_angstrom": 12.228, "positions_angstrom": {"H": [[1.09, 12.17, 0.06], [1.21, 2.11, 1.35], [11.8, 11.73, 2.81], [9.29, 2.01, 1.2], [1.96, 1.78, 11.4], [9.33, 11.72, 10.44], [11.96, 1.83, 10.16], [11.72, 3.55, 11.38], [0.12, 4.21, 8.63], [10.47, 3.36, 9.47], [1.93, 12.2, 1.68]], "N": [[8.75, 0.84, 3.51], [1.86, 11.39, 4.11], [9.23, 5.92, 0.91], [8.25, 1.12, 6.37], [11.24, 6.94, 5.96], [0.64, 9.48, 5.99], [0.18, 4.27, 6.04]], "Si": [[6.79, 5.84, 9.45], [8.66, 7.74, 3.65], [3.19, 0.53, 7.05], [7.27, 3.97, 5.3], [6.9, 9.34, 11.07], [3.34, 8.57, 0.9], [8.95, 0.81, 8.0], [0.19, 5.8, 5.25], [5.8, 10.8, 4.75], [1.06, 2.17, 2.84], [3.05, 4.73, 1.58], [3.43, 1.82, 11.18], [10.93, 11.58, 7.97], [5.85, 5.75, 5.7], [9.57, 10.49, 6.04], [5.76, 7.32, 11.0], [1.34, 7.88, 3.74], [4.77, 0.29, 0.15], [2.15, 7.14, 9.68], [1.27, 11.5, 10.97], [11.5, 0.88, 5.84], [2.42, 6.54, 5.63], [9.37, 11.63, 0.56], [0.92, 5.58, 1.07], [11.9, 9.77, 11.01], [1.95, 9.82, 4.85], [6.9, 12.2, 8.89], [2.75, 10.69, 8.05], [7.61, 5.16, 1.06], [9.29, 2.3, 2.67], [7.68, 7.38, 5.69], [3.22, 4.07, 8.16], [11.78, 8.4, 5.12], [7.81, 0.07, 2.17], [3.66, 8.38, 10.84], [8.94, 6.82, 8.88], [4.45, 9.25, 7.51], [4.36, 7.1, 4.35], [9.23, 4.15, 6.61], [11.82, 5.37, 2.97], [0.5, 9.94, 7.67], [0.98, 3.75, 7.48], [6.12, 1.61, 1.51], [5.02, 5.64, 7.87], [1.25, 7.85, 1.45], [6.03, 2.1, 8.47], [6.3, 10.58, 2.55], [11.3, 3.17, 3.27], [3.36, 7.26, 7.73], [4.17, 6.71, 2.08], [4.39, 1.52, 3.23], [8.6, 9.35, 0.38], [9.86, 7.35, 0.06], [3.41, 10.66, 10.25], [11.51, 8.83, 0.87], [7.44, 9.7, 5.95], [5.71, 11.32, 10.69], [0.11, 8.2, 9.36], [4.25, 10.63, 1.5], [4.19, 9.28, 5.24], [10.65, 10.59, 2.13], [10.0, 10.54, 9.81], [6.71, 1.94, 6.25], [10.11, 9.49, 4.06], [6.61, 10.06, 7.98], [8.31, 9.06, 9.26], [2.9, 11.93, 2.77], [7.19, 3.53, 9.91], [3.61, 4.52, 5.43], [4.03, 4.01, 11.81], [9.2, 0.37, 5.13], [10.84, 6.58, 10.29], [8.08, 4.2, 3.13], [11.1, 3.19, 5.56], [6.15, 6.89, 1.03], [2.38, 4.9, 10.27], [7.29, 8.58, 2.09], [9.61, 5.91, 2.65], [0.2, 0.64, 9.37], [3.79, 1.92, 8.83], [2.98, 3.36, 3.47], [9.66, 6.47, 6.66], [4.95, 0.67, 5.37], [0.15, 4.87, 11.17], [1.05, 1.42, 7.34], [0.51, 0.23, 3.97], [6.4, 3.49, 12.15], [9.19, 3.06, 8.76]]}}, "density": {"method": "It's an input.", "g_per_cm3": 2.34}, "pressure": {"method": "The static pressure at that density, in r²SCAN+rVV10 by our DFT code.", "known_error": "It was within 1.5 GPa of VASP's in 19 films. It depends on the quench, and isn't a prediction of a deposited film's stress.", "gpa": 3.0}, "thermal_conductivity": {"method": "Calculated by the harmonic theory of Allen and Feldman, in r²SCAN+rVV10 without spin, by our plane-wave PAW DFT code. That relaxed the cell's atoms again at its volume, to 0.003 eV/Å, and found its force constants by perturbation theory, at 500 eV and the k-point (¼, ¼, ¼). They were interpolated to 4×4×4 wavevectors. The long-ranged forces of the Born charges are left out in this cell, where the filled and empty levels at that k-point, which may be a defect's, lie within 0.5 eV, and the levels there are smeared by 0.05 eV. A mode's diffusivity sums its couplings to the others by the heat flux, and we gave that sum's delta function a Gaussian's standard deviation of 1.2 meV, which is four spacings of the lower half of the modes. The modes have Bose–Einstein statistics, and the structure is frozen at every temperature. Anharmonicity, the long free paths of sound waves, any electrons' heat and a film's interfaces are left out.", "known_error": "It failed its check, and can read far too low. For 17 films of silicon nitride, silicon and carbon at room temperature, it gave a median 0.7 of the measured value, and 0.4 to 1.0 for eight in ten. It told them apart no better than one constant does. Hydrogenated silicon came out at a third of the measured value, and a bulk diamond-like carbon at under a tenth. Three carbon films read 0.8 to 1.5 at room temperature, and 0.4 to 0.9 at 100 K.", "cautions": ["Some of these results are doubtful; see the notes after them."], "at_300_k_w_per_m_k": 0.662, "along_x_y_and_z_at_300_k_w_per_m_k": [0.719, 0.656, 0.612], "by_temperature_w_per_m_k": {"100 K": 0.401, "150 K": 0.523, "200 K": 0.593, "250 K": 0.636, "300 K": 0.662, "400 K": 0.692, "500 K": 0.707, "600 K": 0.716}, "notes_on_the_results": {"cautions": ["In this cell, halving or doubling the Gaussian changes the value at 100 K by 12%."]}}, "run_times": ["r²SCAN+rVV10 relaxation, perturbation theory and Allen–Feldman sums in our DFT code (106 atoms): 808 s on 16 vCPUs (AMD EPYC)."]}